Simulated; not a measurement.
{"material": "amorphous Si₃N₄ on GaSb", "family": "amorphous insulators on silicon, germanium and other cubic channels", "design": {"channel": "GaSb", "host": "Si", "guest": null, "share": 0.2, "nitrogen": 1}, "what": "one periodic stack of amorphous Si₃N₄ and GaSb(001), with two interfaces", "formula": "Ga48N124Sb40Si87", "method": "A stack is periodic, with two abrupt interfaces on GaSb(001), and has no native oxide, interlayer, hydrogen or fixed charge. Both of the channel's faces end in Ga. The insulator has just enough extra anions to take the electrons of the faces' cut bonds. The insulator was melted and quenched between the faces by the learned potential PET-MAD, with every mass set to 25 u, under restraints that keep the channel whole, its back bonds free of anions, the anions apart and the film unpolarised. Then r²SCAN relaxed it for up to about eight steps at one k-point, with the channel's inner planes held, and lined up the two sides by the potentials at their atoms. The insulator's edges are medians over 4 cells of the glass alone, which PET-MAD quenched and r²SCAN relaxed. They are from PBE0 with 1/ε∞ of exact exchange, in one snapshot of PET-MAD's zero-point and 300 K vibrations. The channel's edges are HSE06's at r²SCAN's lattice, with the valence edge raised as spin–orbit coupling raises r²SCAN's. The code is our DFT code, but for the channel's lattice and spin–orbit shift and the glass's ε∞, which are VASP's.", "check_against_measurements": {"summary": "This method failed its check, against internal photoemission from one group on 12 channels and photoemission from seven groups on silicon. Between channels, a change in the insulator's conduction edge over the channel's valence edge was 0.68 eV off (root mean square), where 0.5 was allowed and predicting no change gives 0.70. A change of insulator was 0.69 eV off for electrons, against 0.64, and 0.87 for holes, against 0.92. Without silica, both were about twice as far off as predicting no change. Against internal photoemission, the conduction edges of insulators other than silica lay 0.5 eV too low on silicon, on average, and 0.5 eV too high on germanium. Barriers for holes were 0.7 eV too high on average, and Al₂O₃'s and HfO₂'s on silicon 0.9 to 2.3 eV too high. Nine of the alloy channels weren't compared, SiGe among them. The channel's gap, which the barrier for electrons subtracts, is unchecked, as are the density, the permittivity and the bonds.", "properties": {}}, "caveats": ["The potential feels no long-range field, and it sets where the ions near the interface end up, and so the interface's dipole. Melting eight pairs again in r²SCAN moved their mean barriers by up to 0.7 eV, and the standard errors leave that out.", "A stack has a gap if r²SCAN gives it over 0.3 eV at its one k-point. The others are averaged in, and the mean is unsound if they are the majority.", "By our own rule, a cell is partly crystallised if its cations' strongest Bragg peak is over half a perfect crystal's. Glassy ones have 0.15 to 0.4 of it, and some lie between.", "The hybrid's gaps of these glasses can miss those of real films by about 2 eV either way. Silica's is 9.9 eV against a measured 8.9 (Afanas'ev and Stesmans, 2000)."], "this_stack": {"electron_barrier_ev": 1.102, "hole_barrier_ev": 3.037, "r2scan_gap_at_one_k_point_ev": 0.566}, "mean_of_all_stacks": {"electron_barrier_ev": null, "hole_barrier_ev": null, "percent_with_a_gap": 40.0}, "partly_crystallised": false, "strongest_bragg_peak_of_the_cations": 0.141, "mean_atom_of_the_channel_faces": {"bonds_to_insulator_anions": 1.812, "bonds_to_insulator_cations": 0.375, "bonds_along_the_face": 0.125, "share_with_under_four_bonds": 0.375}, "largest_force_left_ev_angstrom": 0.695, "quench_ps": 13.8, "structure_from_learned_potential": {"lattice_angstrom": [[12.272, 0.0, 0.0], [0.0, 12.272, 0.0], [0.0, 0.0, 33.762]], "sites_fractional": [["Ga", 0.0074, 0.001, 0.4806], ["Ga", 0.288, 0.3032, 0.4465], ["Ga", 0.0311, 0.4802, 0.4662], ["Ga", 0.3448, 0.7694, 0.4462], ["Ga", 0.4469, 0.9485, 0.4419], ["Ga", 0.8278, 0.2921, 0.4518], ["Ga", 0.5071, 0.4969, 0.4645], ["Ga", 0.7134, 0.7098, 0.4574], ["Sb", 0.1287, 0.3857, 0.4055], ["Sb", 0.3823, 0.1335, 0.4071], ["Sb", 0.1635, 0.8634, 0.4166], ["Sb", 0.4022, 0.6033, 0.4052], ["Sb", 0.645, 0.3772, 0.4161], ["Sb", 0.8994, 0.1084, 0.4161], ["Sb", 0.6289, 0.8702, 0.4104], ["Sb", 0.885, 0.6172, 0.4186], ["Ga", 0.0012, 0.2459, 0.3649], ["Ga", 0.253, 0.0074, 0.3647], ["Ga", 0.9987, 0.7511, 0.37], ["Ga", 0.2539, 0.5059, 0.3614], ["Ga", 0.514, 0.2567, 0.3654], ["Ga", 0.7548, 0.0031, 0.3664], ["Ga", 0.5064, 0.7516, 0.3625], ["Ga", 0.7577, 0.5046, 0.3668], ["Sb", 0.125, 0.125, 0.318], ["Sb", 0.375, 0.375, 0.318], ["Sb", 0.125, 0.625, 0.318], ["Sb", 0.375, 0.875, 0.318], ["Sb", 0.625, 0.125, 0.318], ["Sb", 0.875, 0.375, 0.318], ["Sb", 0.625, 0.625, 0.318], ["Sb", 0.875, 0.875, 0.318], ["Ga", 0.0, 0.0, 0.2726], ["Ga", 0.25, 0.25, 0.2726], ["Ga", 0.0, 0.5, 0.2726], ["Ga", 0.25, 0.75, 0.2726], ["Ga", 0.5, 0.0, 0.2726], ["Ga", 0.75, 0.25, 0.2726], ["Ga", 0.5, 0.5, 0.2726], ["Ga", 0.75, 0.75, 0.2726], ["Sb", 0.125, 0.375, 0.2272], ["Sb", 0.375, 0.125, 0.2272], ["Sb", 0.125, 0.875, 0.2272], ["Sb", 0.375, 0.625, 0.2272], ["Sb", 0.625, 0.375, 0.2272], ["Sb", 0.875, 0.125, 0.2272], ["Sb", 0.625, 0.875, 0.2272], ["Sb", 0.875, 0.625, 0.2272], ["Ga", 0.0, 0.25, 0.1817], ["Ga", 0.25, 0.0, 0.1817], ["Ga", 0.0, 0.75, 0.1817], ["Ga", 0.25, 0.5, 0.1817], ["Ga", 0.5, 0.25, 0.1817], ["Ga", 0.75, 0.0, 0.1817], ["Ga", 0.5, 0.75, 0.1817], ["Ga", 0.75, 0.5, 0.1817], ["Sb", 0.125, 0.125, 0.1363], ["Sb", 0.375, 0.375, 0.1363], ["Sb", 0.125, 0.625, 0.1363], ["Sb", 0.375, 0.875, 0.1363], ["Sb", 0.625, 0.125, 0.1363], ["Sb", 0.875, 0.375, 0.1363], ["Sb", 0.625, 0.625, 0.1363], ["Sb", 0.875, 0.875, 0.1363], ["Ga", 0.0035, 0.996, 0.092], ["Ga", 0.2551, 0.2473, 0.0917], ["Ga", 0.9936, 0.505, 0.0935], ["Ga", 0.2477, 0.7515, 0.0877], ["Ga", 0.5059, 0.9993, 0.0898], ["Ga", 0.7397, 0.2572, 0.0888], ["Ga", 0.4878, 0.5133, 0.0879], ["Ga", 0.7383, 0.7592, 0.0924], ["Sb", 0.1297, 0.3835, 0.0511], ["Sb", 0.3796, 0.1248, 0.0453], ["Sb", 0.1358, 0.8915, 0.0439], ["Sb", 0.3528, 0.6234, 0.0342], ["Sb", 0.6149, 0.3918, 0.0449], ["Sb", 0.8765, 0.1216, 0.0481], ["Sb", 0.6195, 0.8741, 0.0392], ["Sb", 0.8465, 0.612, 0.0537], ["Ga", 0.0453, 0.2186, 0.0142], ["Ga", 0.2903, 0.021, 0.983], ["Ga", 0.9902, 0.747, 0.0266], ["Ga", 0.2115, 0.4658, 0.9846], ["Ga", 0.472, 0.2813, 0.999], ["Ga", 0.796, 0.9667, 0.0018], ["Ga", 0.4503, 0.7808, 0.9885], ["Ga", 0.755, 0.4824, 0.9896], ["N", 0.9705, 0.7068, 0.975], ["N", 0.2954, 0.8074, 0.5903], ["Si", 0.9144, 0.973, 0.9168], ["N", 0.5187, 0.7755, 0.5494], ["N", 0.0286, 0.1277, 0.512], ["Si", 0.7973, 0.0305, 0.7526], ["N", 0.5345, 0.1159, 0.8847], ["Si", 0.5963, 0.1142, 0.7964], ["Si", 0.1418, 0.626, 0.8222], ["N", 0.4969, 0.0163, 0.8092], ["N", 0.2218, 0.7281, 0.7984], ["Si", 0.8028, 0.5364, 0.564], ["Si", 0.9655, 0.1903, 0.7955], ["N", 0.4123, 0.8153, 0.7666], ["N", 0.7346, 0.7453, 0.8331], ["N", 0.9227, 0.8211, 0.5706], ["Si", 0.5025, 0.5349, 0.7952], ["Si", 0.5685, 0.4535, 0.6539], ["N", 0.8888, 0.3362, 0.8988], ["N", 0.7162, 0.3044, 0.8461], ["N", 0.5845, 0.3212, 0.6553], ["Si", 0.0709, 0.5522, 0.5558], ["N", 0.739, 0.3406, 0.7629], ["Si", 0.0574, 0.8108, 0.8667], ["Si", 0.7364, 0.8242, 0.793], ["Si", 0.5152, 0.0609, 0.6121], ["N", 0.9109, 0.5297, 0.6749], ["N", 0.3581, 0.1254, 0.9472], ["N", 0.1689, 0.2232, 0.9105], ["N", 0.9036, 0.4855, 0.9681], ["N", 0.297, 0.5649, 0.6261], ["N", 0.7542, 0.2199, 0.695], ["Si", 0.9464, 0.6994, 0.5974], ["Si", 0.5805, 0.5192, 0.9165], ["N", 0.4213, 0.1982, 0.5275], ["N", 0.8072, 0.4023, 0.56], ["N", 0.5315, 0.244, 0.724], ["Si", 0.1042, 0.8176, 0.7184], ["N", 0.1102, 0.8956, 0.5968], ["N", 0.0486, 0.4944, 0.8561], ["Si", 0.8116, 0.8614, 0.5395], ["N", 0.9416, 0.3324, 0.7152], ["Si", 0.3494, 0.3164, 0.5171], ["N", 0.8014, 0.9445, 0.7952], ["N", 0.347, 0.6058, 0.5463], ["N", 0.6816, 0.0871, 0.8349], ["Si", 0.4725, 0.2584, 0.5704], ["N", 0.6803, 0.5415, 0.6467], ["N", 0.8296, 0.2135, 0.5361], ["Si", 0.14, 0.0287, 0.7594], ["N", 0.8148, 0.9532, 0.878], ["Si", 0.4191, 0.5306, 0.7292], ["N", 0.1319, 0.6804, 0.5555], ["N", 0.4839, 0.8067, 0.6979], ["Si", 0.8022, 0.6081, 0.662], ["N", 0.8128, 0.5307, 0.8565], ["Si", 0.4085, 0.0602, 0.5321], ["Si", 0.3533, 0.8616, 0.9108], ["Si", 0.2209, 0.2063, 0.8009], ["N", 0.0937, 0.8955, 0.7634], ["Si", 0.4559, 0.185, 0.9184], ["N", 0.4466, 0.4314, 0.7652], ["Si", 0.8753, 0.1967, 0.8888], ["Si", 0.2589, 0.0085, 0.8475], ["Si", 0.37, 0.502, 0.5812], ["Si", 0.756, 0.8176, 0.707], ["N", 0.9375, 0.1163, 0.672], ["Si", 0.6878, 0.2191, 0.6502], ["N", 0.827, 0.6978, 0.6238], ["Si", 0.6566, 0.1828, 0.8696], ["N", 0.1818, 0.3209, 0.8249], ["N", 0.3939, 0.7425, 0.8889], ["N", 0.9505, 0.6439, 0.9085], ["Si", 0.5074, 0.9945, 0.8613], ["N", 0.406, 0.609, 0.8213], ["N", 0.7867, 0.2218, 0.6154], ["Si", 0.989, 0.4104, 0.6757], ["N", 0.1241, 0.4909, 0.6854], ["N", 0.6104, 0.6377, 0.8852], ["N", 0.1566, 0.1388, 0.9786], ["Si", 0.423, 0.5962, 0.6437], ["Si", 0.6271, 0.6941, 0.5263], ["Si", 0.6974, 0.6031, 0.8442], ["N", 0.5519, 0.2547, 0.7996], ["Si", 0.3252, 0.1277, 0.7217], ["Si", 0.2442, 0.277, 0.8715], ["Si", 0.6771, 0.288, 0.9393], ["N", 0.6618, 0.4089, 0.9079], ["Si", 0.4983, 0.2178, 0.6744], ["N", 0.0545, 0.9201, 0.6871], ["Si", 0.5693, 0.8938, 0.5735], ["Si", 0.2617, 0.9259, 0.5045], ["N", 0.318, 0.3522, 0.9651], ["N", 0.3388, 0.879, 0.9587], ["N", 0.5519, 0.7664, 0.9449], ["N", 0.6869, 0.8298, 0.6632], ["N", 0.998, 0.2728, 0.9649], ["N", 0.9307, 0.5878, 0.5644], ["N", 0.0384, 0.314, 0.5537], ["Si", 0.1587, 0.7619, 0.5946], ["N", 0.7119, 0.8779, 0.5795], ["Si", 0.1804, 0.8576, 0.801], ["Si", 0.454, 0.2886, 0.7637], ["N", 0.2014, 0.2497, 0.6118], ["Si", 0.808, 0.0321, 0.8364], ["N", 0.2185, 0.6175, 0.868], ["Si", 0.9086, 0.3321, 0.5325], ["Si", 0.8823, 0.3956, 0.7578], ["N", 0.0775, 0.6842, 0.6273], ["Si", 0.7366, 0.2734, 0.5703], ["N", 0.6748, 0.1009, 0.7553], ["N", 0.6816, 0.6085, 0.5657], ["Si", 0.9261, 0.9756, 0.6792], ["Si", 0.151, 0.5122, 0.8938], ["N", 0.0625, 0.6827, 0.725], ["N", 0.1457, 0.9335, 0.4741], ["N", 0.8213, 0.6952, 0.7045], ["Si", 0.6069, 0.6045, 0.6083], ["N", 0.6506, 0.5695, 0.9597], ["Si", 0.2937, 0.1688, 0.6311], ["N", 0.2406, 0.8505, 0.6996], ["N", 0.6659, 0.8042, 0.7506], ["N", 0.5874, 0.8744, 0.8737], ["N", 0.4187, 0.1659, 0.6065], ["N", 0.2631, 0.1436, 0.8441], ["N", 0.1514, 0.8997, 0.8491], ["N", 0.8957, 0.1331, 0.7542], ["N", 0.769, 0.326, 0.9734], ["Si", 0.2565, 0.2189, 0.9508], ["N", 0.3284, 0.2126, 0.764], ["Si", 0.6599, 0.3557, 0.8049], ["N", 0.3799, 0.3737, 0.5633], ["N", 0.2233, 0.2708, 0.5007], ["Si", 0.0987, 0.332, 0.6016], ["N", 0.1278, 0.5335, 0.5078], ["Si", 0.8903, 0.2037, 0.7083], ["N", 0.391, 0.3934, 0.4774], ["Si", 0.6728, 0.2347, 0.7351], ["N", 0.5251, 0.0221, 0.56], ["N", 0.5468, 0.2492, 0.9507], ["N", 0.0231, 0.7029, 0.8374], ["Si", 0.9221, 0.1828, 0.6264], ["N", 0.8769, 0.9148, 0.9603], ["N", 0.1003, 0.1381, 0.7861], ["Si", 0.1525, 0.556, 0.6378], ["N", 0.9942, 0.8581, 0.9058], ["Si", 0.0789, 0.4125, 0.8129], ["N", 0.899, 0.5298, 0.7586], ["N", 0.8872, 0.9147, 0.6368], ["Si", 0.1842, 0.9741, 0.678], ["Si", 0.3596, 0.612, 0.8711], ["Si", 0.3587, 0.3994, 0.9156], ["Si", 0.3701, 0.8708, 0.7152], ["Si", 0.223, 0.6421, 0.5202], ["N", 0.6047, 0.2785, 0.5717], ["N", 0.2767, 0.0045, 0.5493], ["Si", 0.9901, 0.5826, 0.9518], ["Si", 0.1091, 0.2324, 0.5212], ["Si", 0.8952, 0.3547, 0.9521], ["N", 0.5188, 0.698, 0.6311], ["N", 0.5866, 0.119, 0.6517], ["Si", 0.3438, 0.6827, 0.7805], ["N", 0.6235, 0.5019, 0.8162], ["N", 0.9538, 0.0803, 0.5897], ["N", 0.1293, 0.5249, 0.7844], ["Si", 0.7766, 0.4011, 0.8769], ["N", 0.9615, 0.1044, 0.9144], ["N", 0.3687, 0.958, 0.8748], ["N", 0.2511, 0.0253, 0.6366], ["N", 0.4647, 0.5131, 0.6828], ["N", 0.9911, 0.3145, 0.6355], ["N", 0.8989, 0.1399, 0.8388], ["Si", 0.3776, 0.7467, 0.5516], ["N", 0.3872, 0.9796, 0.4913], ["Si", 0.9277, 0.6103, 0.7206], ["N", 0.5132, 0.9195, 0.6213], ["Si", 0.7783, 0.8346, 0.6228], ["N", 0.293, 0.7738, 0.5072], ["Si", 0.9124, 0.0991, 0.5404], ["N", 0.4369, 0.5165, 0.9066], ["N", 0.7375, 0.7722, 0.5104], ["N", 0.1204, 0.5307, 0.9437], ["N", 0.7703, 0.7656, 0.9193], ["N", 0.2697, 0.9701, 0.7961], ["Si", 0.403, 0.9603, 0.7789], ["N", 0.9677, 0.3337, 0.7955], ["N", 0.2429, 0.4149, 0.8901], ["N", 0.8295, 0.9385, 0.7154], ["N", 0.1146, 0.4756, 0.5975], ["N", 0.2983, 0.6024, 0.7377], ["N", 0.1966, 0.0708, 0.7161], ["Si", 0.5328, 0.758, 0.7425], ["Si", 0.9128, 0.771, 0.9356], ["N", 0.5964, 0.6196, 0.4851], ["Si", 0.0642, 0.1772, 0.9382], ["N", 0.5044, 0.626, 0.7546], ["Si", 0.7295, 0.8427, 0.879], ["Si", 0.5499, 0.8211, 0.6535], ["Si", 0.6684, 0.6932, 0.9407], ["N", 0.7407, 0.1822, 0.9093], ["N", 0.8763, 0.9762, 0.5185], ["N", 0.4, 0.0035, 0.7308], ["N", 0.3596, 0.1923, 0.6787], ["N", 0.3851, 0.2806, 0.8914], ["Si", 0.1534, 0.5685, 0.7328], ["N", 0.4977, 0.5105, 0.6091], ["Si", 0.2417, 0.9459, 0.5931], ["Si", 0.9753, 0.9363, 0.5968], ["N", 0.9254, 0.3749, 0.485], ["Si", 0.5307, 0.7578, 0.8951], ["Si", 0.9453, 0.5903, 0.8633]]}, "structure_after_r2scan": {"lattice_angstrom": [[12.272, 0.0, 0.0], [0.0, 12.272, 0.0], [0.0, 0.0, 33.762]], "sites_fractional": [["Ga", 0.9954, 0.0016, 0.4765], ["Ga", 0.2815, 0.2979, 0.442], ["Ga", 0.0185, 0.4774, 0.4619], ["Ga", 0.3337, 0.7718, 0.4419], ["Ga", 0.4408, 0.9434, 0.4397], ["Ga", 0.8182, 0.2872, 0.4477], ["Ga", 0.4973, 0.4928, 0.4614], ["Ga", 0.7055, 0.7051, 0.455], ["Sb", 0.1238, 0.3843, 0.403], ["Sb", 0.3787, 0.1294, 0.4057], ["Sb", 0.1519, 0.8583, 0.4135], ["Sb", 0.397, 0.6031, 0.404], ["Sb", 0.6379, 0.3739, 0.4147], ["Sb", 0.8918, 0.1058, 0.4134], ["Sb", 0.6278, 0.8694, 0.4108], ["Sb", 0.8783, 0.6154, 0.4181], ["Ga", 0.9987, 0.244, 0.3636], ["Ga", 0.2483, 0.0038, 0.3641], ["Ga", 0.9933, 0.7491, 0.3692], ["Ga", 0.2526, 0.5052, 0.3604], ["Ga", 0.5098, 0.2538, 0.3643], ["Ga", 0.7501, 0.9988, 0.365], ["Ga", 0.5059, 0.7518, 0.3622], ["Ga", 0.7545, 0.5016, 0.366], ["Sb", 0.125, 0.125, 0.318], ["Sb", 0.375, 0.375, 0.318], ["Sb", 0.125, 0.625, 0.318], ["Sb", 0.375, 0.875, 0.318], ["Sb", 0.625, 0.125, 0.318], ["Sb", 0.875, 0.375, 0.318], ["Sb", 0.625, 0.625, 0.318], ["Sb", 0.875, 0.875, 0.318], ["Ga", 0.0, 0.0, 0.2726], ["Ga", 0.25, 0.25, 0.2726], ["Ga", 0.0, 0.5, 0.2726], ["Ga", 0.25, 0.75, 0.2726], ["Ga", 0.5, 0.0, 0.2726], ["Ga", 0.75, 0.25, 0.2726], ["Ga", 0.5, 0.5, 0.2726], ["Ga", 0.75, 0.75, 0.2726], ["Sb", 0.125, 0.375, 0.2272], ["Sb", 0.375, 0.125, 0.2272], ["Sb", 0.125, 0.875, 0.2272], ["Sb", 0.375, 0.625, 0.2272], ["Sb", 0.625, 0.375, 0.2272], ["Sb", 0.875, 0.125, 0.2272], ["Sb", 0.625, 0.875, 0.2272], ["Sb", 0.875, 0.625, 0.2272], ["Ga", 0.0, 0.25, 0.1817], ["Ga", 0.25, 0.0, 0.1817], ["Ga", 0.0, 0.75, 0.1817], ["Ga", 0.25, 0.5, 0.1817], ["Ga", 0.5, 0.25, 0.1817], ["Ga", 0.75, 0.0, 0.1817], ["Ga", 0.5, 0.75, 0.1817], ["Ga", 0.75, 0.5, 0.1817], ["Sb", 0.125, 0.125, 0.1363], ["Sb", 0.375, 0.375, 0.1363], ["Sb", 0.125, 0.625, 0.1363], ["Sb", 0.375, 0.875, 0.1363], ["Sb", 0.625, 0.125, 0.1363], ["Sb", 0.875, 0.375, 0.1363], ["Sb", 0.625, 0.625, 0.1363], ["Sb", 0.875, 0.875, 0.1363], ["Ga", 0.0015, 0.9974, 0.0914], ["Ga", 0.2569, 0.2467, 0.0906], ["Ga", 0.9929, 0.5054, 0.0932], ["Ga", 0.2457, 0.7542, 0.0883], ["Ga", 0.5036, 0.9974, 0.09], ["Ga", 0.7438, 0.2553, 0.0899], ["Ga", 0.4884, 0.5142, 0.0883], ["Ga", 0.7444, 0.7546, 0.0925], ["Sb", 0.1277, 0.3844, 0.0492], ["Sb", 0.3749, 0.1147, 0.0429], ["Sb", 0.1329, 0.8916, 0.042], ["Sb", 0.3479, 0.6233, 0.0371], ["Sb", 0.6212, 0.3908, 0.0458], ["Sb", 0.8749, 0.1227, 0.0465], ["Sb", 0.6315, 0.8534, 0.0335], ["Sb", 0.8484, 0.6097, 0.0511], ["Ga", 0.0374, 0.2215, 0.0117], ["Ga", 0.2708, 0.0181, 0.9804], ["Ga", 0.988, 0.7475, 0.0227], ["Ga", 0.1691, 0.4408, 0.9758], ["Ga", 0.4993, 0.255, 0.0035], ["Ga", 0.7937, 0.9657, 0.0021], ["Ga", 0.4108, 0.7712, 0.983], ["Ga", 0.741, 0.4846, 0.9869], ["N", 0.9608, 0.709, 0.9708], ["N", 0.2779, 0.8064, 0.5867], ["Si", 0.8992, 0.9749, 0.9146], ["N", 0.5028, 0.7754, 0.5456], ["N", 0.0129, 0.1275, 0.5085], ["Si", 0.7795, 0.0268, 0.7498], ["N", 0.5198, 0.1166, 0.882], ["Si", 0.5813, 0.1115, 0.7942], ["Si", 0.1222, 0.6268, 0.8184], ["N", 0.4862, 0.0107, 0.8067], ["N", 0.1991, 0.73, 0.7936], ["Si", 0.7855, 0.535, 0.5606], ["Si", 0.9501, 0.1889, 0.7927], ["N", 0.3952, 0.8099, 0.7623], ["N", 0.7167, 0.7444, 0.831], ["N", 0.9061, 0.8198, 0.5679], ["Si", 0.4848, 0.5334, 0.791], ["Si", 0.5494, 0.4514, 0.6506], ["N", 0.8729, 0.3384, 0.8956], ["N", 0.6949, 0.3067, 0.8441], ["N", 0.5662, 0.3191, 0.6521], ["Si", 0.054, 0.552, 0.552], ["N", 0.7232, 0.3374, 0.76], ["Si", 0.0373, 0.8125, 0.8627], ["Si", 0.7162, 0.8238, 0.7912], ["Si", 0.4981, 0.0598, 0.6084], ["N", 0.8931, 0.5293, 0.6715], ["N", 0.3447, 0.1229, 0.9453], ["N", 0.1553, 0.215, 0.906], ["N", 0.8889, 0.4879, 0.965], ["N", 0.2791, 0.5642, 0.6223], ["N", 0.7349, 0.2179, 0.692], ["Si", 0.9292, 0.6975, 0.5944], ["Si", 0.5655, 0.5277, 0.9144], ["N", 0.4041, 0.1963, 0.5242], ["N", 0.7897, 0.4011, 0.5554], ["N", 0.5134, 0.2403, 0.7205], ["Si", 0.0869, 0.8181, 0.7172], ["N", 0.0935, 0.8949, 0.5943], ["N", 0.0303, 0.4953, 0.851], ["Si", 0.7954, 0.8609, 0.5367], ["N", 0.922, 0.331, 0.711], ["Si", 0.3334, 0.3152, 0.5132], ["N", 0.785, 0.9434, 0.7926], ["N", 0.3314, 0.6047, 0.5429], ["N", 0.668, 0.089, 0.8321], ["Si", 0.455, 0.2563, 0.5669], ["N", 0.6618, 0.5399, 0.6434], ["N", 0.8133, 0.2121, 0.5325], ["Si", 0.0787, 0.0349, 0.7446], ["N", 0.7959, 0.9543, 0.8765], ["Si", 0.4007, 0.5292, 0.7255], ["N", 0.1161, 0.6803, 0.5517], ["N", 0.4647, 0.8049, 0.6941], ["Si", 0.7835, 0.6067, 0.6588], ["N", 0.7941, 0.5302, 0.852], ["Si", 0.3924, 0.0584, 0.5284], ["Si", 0.3331, 0.8577, 0.9071], ["Si", 0.2012, 0.1996, 0.7962], ["N", 0.0769, 0.899, 0.761], ["Si", 0.4419, 0.1845, 0.917], ["N", 0.4274, 0.4286, 0.7612], ["Si", 0.8598, 0.199, 0.8863], ["Si", 0.2482, 0.006, 0.8453], ["Si", 0.3527, 0.5005, 0.5774], ["Si", 0.7354, 0.8152, 0.7043], ["N", 0.9163, 0.1166, 0.6676], ["Si", 0.6705, 0.2177, 0.6466], ["N", 0.8099, 0.6961, 0.6206], ["Si", 0.6409, 0.1834, 0.867], ["N", 0.1604, 0.3146, 0.8201], ["N", 0.3777, 0.7419, 0.8845], ["N", 0.9255, 0.6461, 0.9045], ["Si", 0.4917, 0.9924, 0.8602], ["N", 0.388, 0.6087, 0.8166], ["N", 0.7695, 0.2231, 0.6118], ["Si", 0.9715, 0.4098, 0.6721], ["N", 0.1051, 0.4908, 0.6817], ["N", 0.585, 0.6331, 0.8784], ["N", 0.1424, 0.1378, 0.9753], ["Si", 0.4049, 0.595, 0.6403], ["Si", 0.6116, 0.6928, 0.523], ["Si", 0.6767, 0.6027, 0.841], ["N", 0.5365, 0.2523, 0.7952], ["Si", 0.3048, 0.1251, 0.7191], ["Si", 0.2281, 0.2719, 0.8672], ["Si", 0.6651, 0.2903, 0.9368], ["N", 0.6467, 0.4135, 0.9067], ["Si", 0.4805, 0.2143, 0.6711], ["N", 0.0338, 0.9336, 0.6896], ["Si", 0.5531, 0.8928, 0.5702], ["Si", 0.2478, 0.923, 0.5006], ["N", 0.287, 0.3519, 0.9587], ["N", 0.3108, 0.8744, 0.9548], ["N", 0.5233, 0.7623, 0.9431], ["N", 0.6686, 0.8271, 0.6599], ["N", 0.9928, 0.2809, 0.9614], ["N", 0.9139, 0.587, 0.5612], ["N", 0.0222, 0.3131, 0.5502], ["Si", 0.1419, 0.7606, 0.5911], ["N", 0.6954, 0.8772, 0.5768], ["Si", 0.1659, 0.8642, 0.7983], ["Si", 0.436, 0.2859, 0.7601], ["N", 0.1842, 0.2495, 0.6087], ["Si", 0.7919, 0.0305, 0.8343], ["N", 0.2021, 0.6164, 0.8631], ["Si", 0.8928, 0.3305, 0.5284], ["Si", 0.8643, 0.3936, 0.7542], ["N", 0.0598, 0.6824, 0.6232], ["Si", 0.7199, 0.2728, 0.5662], ["N", 0.6599, 0.1, 0.7528], ["N", 0.6638, 0.6071, 0.5626], ["Si", 0.9031, 0.9773, 0.676], ["Si", 0.1348, 0.51, 0.8879], ["N", 0.044, 0.6829, 0.7211], ["N", 0.1316, 0.93, 0.4707], ["N", 0.8029, 0.694, 0.7012], ["Si", 0.5888, 0.6036, 0.6049], ["N", 0.6346, 0.5763, 0.9579], ["Si", 0.2764, 0.1682, 0.6279], ["N", 0.2199, 0.8508, 0.6954], ["N", 0.6464, 0.8039, 0.7478], ["N", 0.5706, 0.8735, 0.8732], ["N", 0.4016, 0.1648, 0.6033], ["N", 0.2459, 0.1411, 0.8395], ["N", 0.1336, 0.9004, 0.8469], ["N", 0.8871, 0.1236, 0.7491], ["N", 0.7583, 0.3261, 0.9703], ["Si", 0.243, 0.2169, 0.947], ["N", 0.3104, 0.2106, 0.7604], ["Si", 0.6424, 0.3555, 0.8018], ["N", 0.3635, 0.3722, 0.5597], ["N", 0.2075, 0.2716, 0.4966], ["Si", 0.0817, 0.332, 0.5978], ["N", 0.112, 0.5338, 0.5042], ["Si", 0.8711, 0.203, 0.7041], ["N", 0.379, 0.3912, 0.4741], ["Si", 0.6541, 0.2331, 0.7324], ["N", 0.5084, 0.0211, 0.5568], ["N", 0.5367, 0.2463, 0.9493], ["N", 0.0037, 0.7023, 0.8338], ["Si", 0.9046, 0.1833, 0.6221], ["N", 0.8681, 0.9171, 0.9584], ["N", 0.0802, 0.1346, 0.7802], ["Si", 0.1352, 0.5555, 0.6338], ["N", 0.9721, 0.8579, 0.9014], ["Si", 0.0616, 0.411, 0.8085], ["N", 0.8837, 0.5271, 0.7544], ["N", 0.8718, 0.9125, 0.6339], ["Si", 0.1679, 0.9759, 0.6741], ["Si", 0.344, 0.6114, 0.8673], ["Si", 0.3376, 0.3987, 0.912], ["Si", 0.3507, 0.8682, 0.7124], ["Si", 0.2075, 0.6412, 0.5166], ["N", 0.5878, 0.2745, 0.5681], ["N", 0.2606, 0.002, 0.5456], ["Si", 0.9721, 0.5854, 0.947], ["Si", 0.093, 0.2334, 0.5169], ["Si", 0.8835, 0.357, 0.9493], ["N", 0.5004, 0.6968, 0.6275], ["N", 0.5701, 0.1174, 0.6478], ["Si", 0.3212, 0.6821, 0.7774], ["N", 0.606, 0.4992, 0.8115], ["N", 0.9359, 0.0794, 0.5862], ["N", 0.1111, 0.524, 0.7801], ["Si", 0.7588, 0.4034, 0.8745], ["N", 0.945, 0.1072, 0.912], ["N", 0.3551, 0.9608, 0.8747], ["N", 0.2349, 0.0242, 0.6327], ["N", 0.444, 0.5098, 0.6789], ["N", 0.9744, 0.3146, 0.6318], ["N", 0.883, 0.1398, 0.8355], ["Si", 0.3616, 0.7459, 0.5479], ["N", 0.3735, 0.9776, 0.488], ["Si", 0.9099, 0.6099, 0.717], ["N", 0.4961, 0.9186, 0.6179], ["Si", 0.7615, 0.8327, 0.6198], ["N", 0.2792, 0.7722, 0.5038], ["Si", 0.8964, 0.098, 0.5365], ["N", 0.4171, 0.5164, 0.9036], ["N", 0.723, 0.7704, 0.5082], ["N", 0.0993, 0.5286, 0.937], ["N", 0.7441, 0.7706, 0.9221], ["N", 0.2693, 0.9558, 0.7986], ["Si", 0.3899, 0.9556, 0.7768], ["N", 0.9504, 0.3317, 0.7909], ["N", 0.2262, 0.4118, 0.8829], ["N", 0.808, 0.9371, 0.7119], ["N", 0.0979, 0.475, 0.5936], ["N", 0.2802, 0.6029, 0.7336], ["N", 0.175, 0.075, 0.7108], ["Si", 0.5141, 0.7537, 0.7385], ["Si", 0.8937, 0.7738, 0.9336], ["N", 0.586, 0.6168, 0.4819], ["Si", 0.0512, 0.1775, 0.9353], ["N", 0.4918, 0.6204, 0.7492], ["Si", 0.7096, 0.844, 0.8802], ["Si", 0.5315, 0.8194, 0.6499], ["Si", 0.6486, 0.7141, 0.9551], ["N", 0.726, 0.1846, 0.9062], ["N", 0.861, 0.9746, 0.5158], ["N", 0.3784, 0.0006, 0.7284], ["N", 0.3425, 0.188, 0.6755], ["N", 0.3693, 0.2783, 0.8891], ["Si", 0.1355, 0.5677, 0.729], ["N", 0.4799, 0.5091, 0.606], ["Si", 0.2256, 0.9443, 0.5894], ["Si", 0.9585, 0.9357, 0.5932], ["N", 0.9148, 0.3692, 0.4809], ["Si", 0.5156, 0.7513, 0.8929], ["Si", 0.9257, 0.5919, 0.8594]]}, "definitions": "The barrier for holes is the channel's valence edge less the insulator's, and that for electrons is the insulator's conduction edge less the channel's. By our own rule, the glass's valence edge passes over one filled level for every 20 anions, which in oxides usually puts it 0.2 to 0.7 eV under the highest, and with nitrogen can put it further. Its conduction edge passes over up to as many empty levels that are spread over fewer than ten atoms.", "notes_on_the_results": {"why_null": "Most of this design's stacks have no gap, so charge can cross their interfaces and pin the line-up. The mean barriers are left null, as are those of each stack with no gap."}, "run_times": ["r²SCAN and HSE06 on the channel's crystal in our DFT code (8 atoms): 64 s on 16 vCPUs (AMD EPYC).", "melt, quench and vibrations of the glass with PET-MAD, 6 runs (133 atoms): 1,193 to 2,616 s each on 4 vCPUs (AMD EPYC, Intel Xeon).", "r²SCAN relaxation of the glass in our DFT code, 4 runs (133 atoms): 79 to 290 s each on 16 vCPUs (AMD EPYC, Intel Xeon).", "levels of the glass in our DFT code, once with HSE06 and twice with dielectric-dependent PBE0, 4 runs (133 atoms): 159 to 554 s each on 16 vCPUs (AMD EPYC).", "r²SCAN relaxation of the glass in our DFT code, with no result, 2 runs: 426 to 489 s each on 16 vCPUs (AMD EPYC, Intel Xeon).", "melt and quench of the insulator on the channel with PET-MAD, 10 runs (299 atoms): 1,429 to 2,260 s each on 16 vCPUs (AMD EPYC).", "r²SCAN relaxation of the stack in our DFT code, 10 runs (299 atoms): 263 to 750 s each on 16 vCPUs (AMD EPYC, Intel Xeon)."]}